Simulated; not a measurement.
{"formula": "C19H15O2P", "space_group": "P-1", "property": "band gap", "method": {"name": "HSE06, without phonons or spin–orbit coupling, but for the values that name the coupling", "program": "dft", "known_error": ""}, "notes": ["Coordinates of k are in the reciprocal axes of the conventional cell."], "structure": {"cell": {"a": 5.461, "b": 10.669, "c": 13.043, "alpha": 92.66, "beta": 100.91, "gamma": 102.17}, "sites": [["C", "2i", 0.0225, 0.4691, 0.1736], ["C", "2i", 0.0143, 0.73, 0.5179], ["C", "2i", 0.0398, 0.0879, 0.7736], ["C", "2i", 0.028, 1.0132, 0.1667], ["C", "2i", 0.0756, 0.8067, 0.2273], ["C", "2i", 0.1116, 0.548, 0.2695], ["C", "2i", 0.1431, 0.3711, 0.15], ["C", "2i", 0.13, 0.7901, 0.6174], ["C", "2i", 0.1454, 0.7423, 0.4354], ["C", "2i", 0.2016, 0.514, 0.9028], ["C", "2i", 0.2117, 1.0102, 0.1063], ["C", "2i", 0.2615, 0.8051, 0.1674], ["C", "2i", 0.3116, 0.5179, 0.3407], ["C", "2i", 0.3491, 0.348, 0.2206], ["C", "2i", 0.3277, 0.9061, 0.1068], ["C", "2i", 0.3794, 0.8631, 0.6355], ["C", "2i", 0.3992, 0.8126, 0.4557], ["C", "2i", 0.4301, 0.4204, 0.317], ["C", "2i", 0.5156, 0.8719, 0.5551], ["H", "2i", 0.0659, 0.9067, 0.8345], ["H", "2i", 0.0226, 0.7806, 0.6796], ["H", "2i", 0.0731, 0.314, 0.0752], ["H", "2i", 0.1825, 0.3242, 0.4966], ["H", "2i", 0.1866, 0.086, 0.7282], ["H", "2i", 0.2608, 0.0882, 0.0582], ["H", "2i", 0.3553, 0.725, 0.1679], ["H", "2i", 0.2888, 0.0725, 0.4305], ["H", "2i", 0.3805, 0.5741, 0.4159], ["H", "2i", 0.4443, 0.2735, 0.2011], ["H", "2i", 0.4696, 0.913, 0.712], ["H", "2i", 0.4554, 0.5943, 0.0238], ["H", "2i", 0.4715, 0.9029, 0.0603], ["H", "2i", 0.5047, 0.8227, 0.3927], ["H", "2i", 0.4108, 0.598, 0.6266], ["P", "2i", 0.0425, 0.3233, 0.6953], ["O", "2i", 0.2921, 0.4177, 0.8981], ["O", "2i", 0.3, 0.611, 0.9753]], "relaxed_in": "r²SCAN+rVV10", "starting_structure": "a measured one from the Crystallography Open Database"}, "values": {"band_gap_eV": 3.33, "gap_type": "indirect, but nearly direct", "valence_top_at": "zone-boundary point k = (0.5, 0, −0.5)", "conduction_bottom_at": "zone-boundary point k = (0, 0.5, −0.5)", "least_direct_gap_eV": 3.35, "least_direct_gap_at": "zone-boundary point k = (−0.5, 0.5, 0.5)", "band_gap_with_spin_orbit_eV": 3.33}, "ground_state": {"method": "r²SCAN+rVV10", "program": "dft", "energy_above_hull_meV_per_atom": 211, "band_gap_eV": 2.56, "magnetic_order": "none"}, "notes_on_the_results": {"notes": ["Spin–orbit coupling doesn't change the gap in r²SCAN on this structure, and so is taken not to change HSE06's.", "The remaining notes are on the crystal's structure and ground state.", "Its volume ends 9% smaller than in the measured structure from which it began. The calculation leaves out thermal and zero-point expansion."]}, "run_times": {"this_property": ["HSE06 single point with band energies (74 atoms, 12 k-points, bands at 4 k-points): 40 s on 32 vCPUs (Intel Xeon).", "r²SCAN single point, 2 runs (74 atoms): 10 s (18 k-points) and 27 s (56 k-points) on 16 vCPUs (Intel Xeon).", "r²SCAN single point with band energies, 2 runs (74 atoms, 18 k-points): 57 s (bands at 56 k-points) and 58 s (bands at 80 k-points) on 16 vCPUs (Intel Xeon).", "r²SCAN+SOC single point with band energies (74 atoms, 18 k-points, with a search for the band edges over many further k-points): 57 s on 16 vCPUs (Intel Xeon).", "Together these used 77 vCPU-minutes.", "Of these, the runs added for a study of the band edges with spin–orbit coupling (methods run: r²SCAN, r²SCAN+SOC) used 56 vCPU-minutes.", "A calculation may also rest on runs that weren't added for it."]}}